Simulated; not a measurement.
{"formula": "Ti2Nb", "space_group": "Pmmn", "property": "electric field gradients and quadrupole couplings", "method": {"name": "r²SCAN", "program": "dft", "known_error": "In our tests on 74 crystals, none a known magnet or with a U, 83 quadrupole couplings lay typically 10% from the measured ones, but small ones can be far off, and in four salts with nearly degenerate d orbitals Fe's Mössbauer splittings were mostly 1.6 to 3 times too large."}, "notes": ["The gradients are for atoms at rest. Vzz is the tensor's principal value of largest size. A coupling is the size of eQVzz/h, for the isotope's tabulated quadrupole moment Q (Stone, IAEA, INDC(NDS)-0833, 2021). A site's number counts its element's sites in the structure's order.", "The gradients are those of the magnetic state, whose order, uneven filling of the orbitals or slight distortion can give a site a gradient or an asymmetry that the structure's symmetry forbids. Where it makes a site's atoms differ, the largest is given. An NQR line leaves out the hyperfine field of that order, which would split it."], "caution": "Some of these results are doubtful; see the notes after them.", "structure": {"origin_choice": 2, "cell": {"a": 4.691, "b": 8.348, "c": 5.384}, "sites": [["Ti", "2a", 0.25, 0.25, 0.1128], ["Ti", "2b", 0.25, 0.75, 0.6215], ["Ti", "4e", 0.25, 0.085, 0.5969], ["Nb", "4e", 0.25, 0.5813, 0.1309]], "relaxed_in": "r²SCAN", "starting_structure": "a calculated one from the Open Quantum Materials Database"}, "values": {"sites": {"Ti1": {"Vzz_1e21_V_per_m2": 1.94, "asymmetry": 0.7, "isotope": "49Ti", "quadrupole_coupling_size_MHz": 11.6, "highest_NQR_line_MHz": 2.35}, "Ti2": {"Vzz_1e21_V_per_m2": -1.71, "asymmetry": 0.08, "isotope": "49Ti", "quadrupole_coupling_size_MHz": 10.2, "highest_NQR_line_MHz": 2.19}, "Ti3": {"Vzz_1e21_V_per_m2": 1.26, "asymmetry": 0.76, "isotope": "49Ti", "quadrupole_coupling_size_MHz": 7.55, "highest_NQR_line_MHz": 1.52}, "Nb": {"Vzz_1e21_V_per_m2": -4.76, "asymmetry": 0.54, "Vzz_axis": "at 58° to its shortest bond (to Ti)", "isotope": "93Nb", "quadrupole_coupling_size_MHz": 36.8, "highest_NQR_line_MHz": 5.99}}}, "ground_state": {"method": "r²SCAN", "program": "dft", "energy_above_hull_meV_per_atom": 83, "magnetic_order": "antiferromagnetic", "kind_of_order_is_decided_in_this_method": false}, "notes_on_the_results": {"notes": ["By Löwdin's projections, Nb's d orbitals hold 4.56 electrons, and dxy + dx²−y² − (dxz + dyz)/2 − dz² is +0.01, with z along the axis of Vzz. These counts move charge from anions to cations, so they compare only between sites with like neighbours, and to about 0.03 electron. A positive imbalance makes Vzz more positive, but uneven p orbitals, which aren't counted, often outweigh it.", "At Ti1, Ti2 and Ti3, a coarser mesh of k-points may change the gradient by up to a quarter, or by 0.04 × 10²¹ V/m² where it is small.", "The remaining notes are on the crystal's structure and ground state.", "Another structure of this formula, one from OQMD in space group P2_1/m, lies 22 meV per atom below the crystal.", "The magnetic order is undecided, since the lowest states are too close to rank with confidence. DFT often gives a metal weak moments that the real one lacks, so this one's may not be real."]}, "run_times": {"this_property": ["r²SCAN single point with electric field gradients, 2 runs (24 atoms, spin-polarised): 2.8 min (216 k-points) and 5.2 min (420 k-points) on 16 vCPUs (Intel Xeon).", "r²SCAN single point (24 atoms, 216 k-points, spin-polarised): 2.4 min on 16 vCPUs (Intel Xeon).", "Together these used 2.8 vCPU-hours."]}}